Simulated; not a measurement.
{"formula": "Cs3Cu2Br5", "space_group": "Pnma", "property": "lattice thermal conductivity", "of": {"temperature_K": 600}, "method": {"name": "the phonons' Boltzmann equation with three-phonon, four-phonon and isotope scattering, and wave-like tunnelling between branches, on forces from r²SCAN+rVV10", "program": "The DFT code, phono3py 4.13 and FourPhonon 1.3, with our own scripts for the force constants", "known_error": "In our tests near 300 K, some in PBEsol, crystals that were too anharmonic for this method or had imaginary modes came out at 0.3 to 4 times the measured value."}, "notes": ["An element's sites are numbered in the order in which the structure lists them.", "Wavevectors q are in the reciprocal axes of the conventional cell.", "The remaining notes are on the crystal's structure and ground state.", "r²SCAN+rVV10 puts Cu's and Ag's filled d levels too high, so such a compound's gap is typically 1 to 2 eV too narrow, and can close."], "caution": "Some of these results are doubtful; see the notes after them.", "structure": {"cell": {"a": 9.516, "b": 10.893, "c": 13.347}, "sites": [["Cs", "4c", 0.0941, 0.25, 0.0505], ["Cs", "8d", 0.0464, 0.5111, 0.321], ["Cu", "4c", 0.207, 0.25, 0.4508], ["Cu", "4c", 0.2548, 0.25, 0.6316], ["Br", "4c", 0.1671, 0.25, 0.7948], ["Br", "4c", 0.2972, 0.25, 0.285], ["Br", "4c", 0.4628, 0.25, 0.0113], ["Br", "8d", 0.1926, 0.561, 0.0503]], "relaxed_in": "r²SCAN+rVV10", "starting_structure": "a measured one from the Crystallography Open Database"}, "values": {"conductivity_W_per_m_K": null}, "ground_state": {"method": "r²SCAN+rVV10", "program": "dft", "energy_above_hull_meV_per_atom": 0, "magnetic_order": "none"}, "notes_on_the_results": {"notes": ["The conductivity isn't settled, since in displacements as large as thermal motion's at 600 K the cubic forces are 48.1% of the harmonic ones, and we trust force constants of the lattice at rest only up to 30%. The fitted force constants give no imaginary phonon.", "Its phonons' widths are on average 56.9% of their frequencies, counting none as over 100%, where we trust this perturbation theory only up to 8%. Without four-phonon scattering, whose calculated rates are unsure once they are so high, the mean width would be 21.6%. The solution itself came to 0.16 W/(m K), as a mean over directions. That and the figures below may be far off, and count as no values. In our tests, crystals that were too anharmonic mostly came out at 0.4 to 0.9 times their measured conductivities, but CuI at 4 times. The force constants were fitted to the forces in 36 randomly displaced supercells, with Born charges found by perturbation theory with r²SCAN.", "By direction, the solution came to 0.13 W/(m K) along a, 0.16 along b and 0.20 along c.", "The heat capacity is 1.19 MJ/(m³ K). In displacements as large as classical thermal motion's, the cubic forces are 48% of the harmonic ones. The strongest bonds set that figure, which says little of a loosely held atom. Over all the modes, most of which carry little heat, the phonons' widths are on average 56.9% of their frequencies, and would be 21.6% without four-phonon scattering. Four-phonon collisions make 43% of the scattering of those that carry the heat.", "Half of the heat is carried by phonons below 16 cm⁻¹, and nine tenths below 46, in a spectrum that reaches 238 and whose widest gap runs from 113 to 170. Half is carried by free paths of over 2.0 nm, in modes that hold 0.28% of the heat capacity. Half is carried by phonons that are faster than 1.2 km/s, and half by those that live longer than 1.5 ps. These medians follow whichever modes still carry the heat, so more scattering can raise them.", "By frequency, in steps of 10 cm⁻¹ from zero, the shares of the heat are 15, 58, 10, 5, 5, 2 and 2%, with 4% above 70. By branch, counted from the lowest at each wavevector, the first 6 carry 16, 32, 27, 2, 1 and 1%, and the other 114 together 21%.", "These are the 8 modes with the largest shares of the heat on this mesh of 125 wavevectors, each with its number of equivalent wavevectors, its frequency, speed and lifetime, and their joint share: branch 3 at q = (0, 0, 1/5), ×2, 12 cm⁻¹, 2.4 km/s, 5.7 ps, 9.1%; branch 2 at q = (1/5, 0, 1/5), ×4, 12 cm⁻¹, 1.4 km/s, 5.0 ps, 6.8%; branch 3 at q = (0, 1/5, 0), ×2, 16 cm⁻¹, 2.5 km/s, 2.3 ps, 5.3%; branch 2 at q = (0, 0, 1/5), ×2, 6 cm⁻¹, 1.3 km/s, 11 ps, 4.7%; branch 3 at q = (1/5, 0, 1/5), ×4, 20 cm⁻¹, 2.0 km/s, 1.4 ps, 3.9%; branch 2 at q = (0, 1/5, 1/5), ×4, 12 cm⁻¹, 1.5 km/s, 2.8 ps, 3.9%; branch 3 at q = (1/5, 0, 0), ×2, 17 cm⁻¹, 2.2 km/s, 1.7 ps, 3.6%; branch 2 at q = (1/5, 0, 0), ×2, 9 cm⁻¹, 1.2 km/s, 5.3 ps, 3.4%. The modes nearest Γ also stand for the longer waves that the mesh misses, so their shares, and those of the lowest frequencies, depend on the mesh. The four-phonon rates are sampled at random, so the lifetime and share of a mode that is scattered mostly that way can be far off.", "It would be 14% higher without four-phonon scattering, the same with one isotope of each element, and the same by relaxation times. Tunnelling between modes gives 85% of it, or 0.14 W/(m K), which is left out of the shares of the heat above. Our own correction for the longest sound waves, which phono3py's mesh samples poorly, gives 3% of the conductivity. In grains of 100 nm, whose walls scatter every phonon, it is 0.16 W/(m K), or 100% as much. That includes 0.14 W/(m K) of tunnelling, which was calculated again with the walls' scattering added to the modes' widths. Of the heat in those grains, tunnelling aside, half is carried below 16 cm⁻¹ and nine tenths below 46, and the lowest three branches carry 73%. With tunnelling, the conductivity within such a grain is 0.13 W/(m K) along a, 0.16 along b and 0.19 along c. Tunnelling isn't calculated again for the mean values without four-phonon scattering and with one isotope of each element, but is held at 0.14 W/(m K).", "By the fitted force constants, the lowest optical mode at Γ is 21 cm⁻¹, with 53% of its kinetic energy on Br (23% on Br4 and 17% on Br1), 28% on Cs (20% on Cs1) and 18% on Cu (12% on Cu2); and the lowest mode of the waves that double the cell, at q = (0, 0, 1/2), is 13 cm⁻¹, moving the atoms mostly along b, with 45% of its kinetic energy on Br (19% on Br4), 40% on Cs (28% on Cs2 and 12% on Cs1) and 15% on Cu. Under 40 cm⁻¹ the fit can be off by tens of cm⁻¹, and can hide a weak instability. A mode can be low because its atoms are heavy, so these shares needn't show which atom is held most loosely.", "At 600 K its phonons are strongly damped. Heat then also shifts their frequencies, which is left out, and can change the value by a third or more.", "A separate calculation of its harmonic spectrum, by frozen waves, found no imaginary mode at its own wavevectors."]}, "run_times": {"this_property": ["Drawing of randomly displaced supercells: 2 s on 4 vCPUs (AMD EPYC).", "r²SCAN+rVV10 single point, 40 runs: from 26 s (120 atoms, 1 k-point) to 2.2 min (200 atoms, 2 k-points) on 16 vCPUs, summing to 40 min.", "r²SCAN DFPT permittivity and Born charges with their ground state (40 atoms, 18 k-points, further k-points of its own for the field's response): 93 s on 16 vCPUs (Intel Xeon).", "phono3py and FourPhonon, phonon Boltzmann transport with three-phonon scattering and randomly sampled four-phonon processes, after a fit of force constants to given forces (40 atoms, 125 three-phonon q-points): 8.1 min on 16 vCPUs (AMD EPYC).", "Together these used 13 vCPU-hours."]}}